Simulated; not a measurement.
{"formula": "Sr2Zn6Ge3", "space_group": "P-62m", "property": "Bader charges", "method": {"name": "r²SCAN, with Bader's analysis of the density", "program": "our DFT code", "known_error": "In our tests on over 100 crystals, our DFT code's and VASP's mean charges of an element differed by 0.01 e in the median, and by about 0.3 e at most, in perchlorates, where our DFT code's match a calculation with all the electrons."}, "notes": ["Sites are numbered by element in the order of the structure's list, and are given only where an element's atoms differ by 0.05 e or more.", "A Bader charge is not an oxidation state: in a salt it's usually smaller, and in an alloy it also counts how the atoms share the space.", "Our own script averages the atoms' charges, and gives any maximum of the density on a bond between two like atoms of a non-metal or metalloid to those atoms.", "Electrons between the atoms, as in an electride, count as an atom's unless the density has a maximum there."], "structure": {"cell": {"a": 7.71, "c": 4.24}, "sites": [["Sr", "2c", "1/3", "2/3", 0], ["Zn", "3f", 0.1859, 0, 0], ["Zn", "3g", 0.7033, 0, 0.5], ["Ge", "3g", 0.3618, 0, 0.5]], "relaxed_in": "r²SCAN", "starting_structure": "a calculated one, made by putting other elements into a structure from the Materials Project or the Crystallography Open Database and relaxing it with the learned potential PET-OMat"}, "values": {"mean_charges_e": {"Sr": 1.37, "Zn": 0.03, "Ge": -0.97}, "charges_of_unlike_sites_e": {"Zn1": -0.04, "Zn2": 0.09}, "mean_basin_volumes_Å3": {"Sr": 18.8, "Zn": 17.5, "Ge": 25.3}}, "ground_state": {"method": "r²SCAN", "program": "our DFT code", "energy_above_hull_meV_per_atom": 10, "magnetic_order": "none"}, "run_times": {"this_property": ["Our DFT code, r²SCAN single point with Bader charges (11 atoms, 588 k-points): 45 s on 4 vCPUs (AMD EPYC)."]}}